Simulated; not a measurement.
{"formula": "C12H17OP", "space_group": "P2_1", "property": "band gap under pressure", "method": {"name": "r²SCAN+rVV10, from cells of slightly less and more volume with the shape and atoms relaxed, at 0 K", "program": "dft", "known_error": "In our tests of r²SCAN on nine mostly stiff crystals without moments, the gap's dE/d ln V was on average 1.0 eV from the measured one and its dE/dP 7 meV per GPa, though a soft crystal's error per GPa can be many times that."}, "notes": ["Its molecules, chains or layers are only weakly bound to one another, so the modulus, and any slope per GPa, is rough.", "The remaining notes are on the crystal's structure and ground state.", "In a crystal of molecules, the gap in r²SCAN+rVV10 was typically 35 to 45% narrower than by G₀W₀ in our tests."], "caution": "Some of these results are doubtful; see the notes after them.", "values": {"gap_slope_with_pressure_meV_per_GPa": -79.0, "gap_slope_with_log_volume_eV": 0.94, "least_direct_gap_slope_with_log_volume_eV": 0.72, "hydrostatic_bulk_modulus_GPa": 11.9}, "structure": {"cell": {"a": 6.261, "b": 7.313, "c": 11.843, "beta": 100.49}, "sites": [["C", "2a", 0.0023, 0, 0.1368], ["C", "2a", 0.0489, 0.8759, 0.4263], ["C", "2a", 0.1394, 0.8791, 0.5425], ["C", "2a", 0.1521, 0.7805, 0.3491], ["C", "2a", 0.1525, 0.1492, 0.1953], ["C", "2a", 0.242, 0.5373, 0.8732], ["C", "2a", 0.2484, 0.2136, 0.8166], ["C", "2a", 0.3016, 0.0163, 0.8502], ["C", "2a", 0.3338, 0.7878, 0.5822], ["C", "2a", 0.3454, 0.6874, 0.3899], ["C", "2a", 0.3593, 0.3559, 0.9028], ["C", "2a", 0.4364, 0.6913, 0.5062], ["H", "2a", 0.0309, 0.9805, 0.0488], ["H", "2a", 0.0578, 0.9538, 0.6014], ["H", "2a", 0.1024, 0.4481, 0.6031], ["H", "2a", 0.1258, 0.1744, 0.2827], ["H", "2a", 0.1247, 0.2782, 0.1481], ["H", "2a", 0.2068, 0.9204, 0.7907], ["H", "2a", 0.2639, -0.0119, 0.9349], ["H", "2a", 0.2747, 0.5882, 0.7908], ["H", "2a", 0.2935, 0.6417, 0.9383], ["H", "2a", 0.2925, 0.2428, 0.7329], ["H", "2a", 0.3233, 0.1122, 0.2005], ["H", "2a", 0.342, 0.3147, 0.9897], ["H", "2a", 0.4062, 0.7923, 0.6726], ["H", "2a", 0.4209, 0.6103, 0.3295], ["H", "2a", 0.4746, -0.009, 0.8536], ["H", "2a", 0.4135, 0.1186, 0.4627], ["H", "2a", 0.533, 0.3615, 0.9013], ["P", "2a", 0.0409, 0.7679, 0.197], ["O", "2a", 0.1703, 0.6416, 0.1365]], "relaxed_in": "r²SCAN+rVV10", "starting_structure": "a measured one from the Crystallography Open Database"}, "ground_state": {"method": "r²SCAN+rVV10", "program": "dft", "energy_above_hull_meV_per_atom": 91, "band_gap_eV": 4.05, "magnetic_order": "none"}, "notes_on_the_results": {"notes": ["With 2% less and more volume (steps of 0.02 in ln V), and the shape and atoms relaxed, the pressure changes by +0.26 and −0.22 GPa, which is a bulk modulus of 11.9 GPa. Each 1% of volume changes a by 0.38%, b by 0.34% and c by 0.32%, and the angles too.", "The r²SCAN+rVV10 gap changes by −19 meV when squeezed and by +19 meV when stretched, so dE/d ln V is 0.94 eV and dE/dP is −79.0 meV per GPa.", "The least direct gap changes by −15 meV when squeezed and by +14 meV when stretched, so its dE/d ln V is 0.72 eV and its dE/dP is −60.3 meV per GPa.", "A slope of under 1 eV in the volume is within the method's error, so even its sign is unsure.", "The remaining notes are on the crystal's structure and ground state.", "Its volume ends 8% smaller than in the measured structure from which it began. The calculation leaves out thermal and zero-point expansion."]}, "run_times": {"this_property": ["r²SCAN+rVV10 relaxation in a fixed cell, 9 runs (62 atoms, 72 k-points): from 16 s (1 step) to 2.5 min (9 steps) on 16 vCPUs, summing to 9.5 min.", "r²SCAN+rVV10 single point with band energies, 3 runs (62 atoms, 24 k-points, bands at 34 k-points): 15 to 74 s each on 16 vCPUs, summing to 1.8 min.", "Together these used 3.0 vCPU-hours."]}}